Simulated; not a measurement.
{"formula": "Rh5Ge2Si", "space_group": "Pbam", "property": "orbital make-up of the electronic states", "method": {"name": "r²SCAN, with Löwdin's projections of the states", "program": "our DFT code", "known_error": "In our tests on 61 crystals, our DFT code and VASP agreed within 0.05 eV on a centre and 1 point on a share nine times in ten, but another choice of orbitals often changes a share by 10 to 60% of itself, and typically moves a centre by 0.1 eV, or by 0.3 for an early metal's d and 0.7 for a metal's p."}, "notes": ["Our DFT code projects the states on free atoms' orbitals, made orthogonal by Löwdin's method, and our own script averages over energy, so counts and shares are approximate.", "A shell's centre is the mean energy of the middle 80% of its filled states, over all its element's atoms, and its marks are the means around their 10% and 90% points. Its count includes its share of the bonds, so a formally empty shell has one too.", "Energies are from the Fermi level, and states are counted down to −12 eV, or −17 for Ge 4s, Ge 4p and Si 3p. A shell may have gaps between its marks, so its centre is a mean and needn't be a level. Weight in a distant band can pull a mark far out, and the centre too.", "Densities of states are of both spins, and are converged to about 5%, except beside narrow peaks and in dips. Those at the Fermi level are averaged over about 0.1 eV, so beside a steep edge they take in its tail.", "The rest of the states lies in shells that aren't named, such as most elements' outer s, or in no orbital, as between the atoms. Most metals' empty p shells aren't projected on, so their neighbours' counts and shares take in part of that weight."], "values": {"filled_shells": {"Rh 4d": {"electrons_per_atom": 8.4, "centre_eV": -2.93, "lower_mark_eV": -5.5, "upper_mark_eV": -1.0}, "Ge 4s": {"electrons_per_atom": 1.3, "centre_eV": -9.94, "lower_mark_eV": -11.3, "upper_mark_eV": -5.1}, "Ge 4p": {"electrons_per_atom": 2.6, "centre_eV": -4.74, "lower_mark_eV": -6.9, "upper_mark_eV": -1.9}, "Si 3p": {"electrons_per_atom": 2.6, "centre_eV": -4.56, "lower_mark_eV": -6.6, "upper_mark_eV": -1.6}}, "states_at_the_fermi_level_per_eV_per_atom": 0.58, "mean_states_per_eV_per_atom_in_ranges_from_the_fermi_level": {"−1.5 to 0 eV": 0.8, "−0.3 to 0 eV": 0.57, "0 to 0.3 eV": 0.5, "0 to 1.5 eV": 0.42}, "shares_at_the_fermi_level_percent": {"Rh 4d": 82, "Ge 4p": 8, "Si 3p": 4, "Ge 4s": 2, "the rest": 4}, "states_at_the_fermi_level_per_eV_per_atom_of_its_element": {"Rh 4d": 0.76, "Ge 4s": 0.041, "Ge 4p": 0.18, "Si 3p": 0.19}}, "structure": {"cell": {"a": 5.452, "b": 10.336, "c": 3.92}, "sites": [["Rh", "2a", 0, 0, 0], ["Rh", "4g", 0.1527, 0.2877, 0], ["Rh", "4h", 0.1631, 0.6041, 0.5], ["Ge", "4h", 0.0952, 0.8454, 0.5], ["Si", "2c", 0, 0.5, 0]], "relaxed_in": "r²SCAN", "starting_structure": "a calculated one from the Alexandria database"}, "ground_state": {"method": "r²SCAN", "program": "our DFT code", "energy_above_hull_meV_per_atom": 19, "magnetic_order": "none"}, "notes_on_the_results": {"notes": ["Within 1.5 eV of the Fermi level the density of states, per eV and atom and averaged over about 0.1 eV, is highest (1.62) at the lower end of that range. Within 1.5 eV of the Fermi level it is lowest (0.20) at +0.40 eV."]}, "run_times": {"this_property": ["Our DFT code, r²SCAN single point with density of states (16 atoms, 252 k-points, 1,428-point k-mesh for the density of states): 48 s on 16 vCPUs (AMD EPYC)."]}}